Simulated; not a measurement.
{"formula": "Sn4SbAsTe2", "space_group": "P2/m", "property": "Mössbauer parameters", "of": {"nucleus": "119Sn"}, "method": {"name": "r²SCAN+rVV10", "program": "dft", "known_error": "In our tests its isomer shifts missed 27 measured ones by 0.12 mm/s on average, and its splittings were typically a quarter off, and too large for tin(II)."}, "notes": ["The parameters are for atoms at rest. Velocities are for the γ ray of 23.87 keV. The splitting has the sign of eQVzz, for the excited level's tabulated quadrupole moment Q of −132 mb (Stone, IAEA, INDC(NDS)-0833, 2021). A site's number counts its element's sites in the structure's order.", "The isomer shift is against CaSnO₃ or SnO₂, from the density at the nucleus by a straight line that is fitted to the measured shifts of 27 sites. How well it ranks similar crystals hasn't been tested.", "Spin–orbit coupling is left out, which can move the gradients at and beside Sn, Sb and Te. In our tests it moved some heavy elements' by next to nothing, and Bi's in Bi₂Se₃ by over half."], "structure": {"cell": {"a": 7.449, "b": 4.258, "c": 7.585, "beta": 109.12}, "sites": [["Sn", "2m", 0.2658, 0, 0.7732], ["Sn", "2n", 0.2542, 0.5, 0.2307], ["Sb", "1a", 0, 0, 0], ["As", "1e", 0.5, 0.5, 0], ["Te", "1f", 0, 0.5, 0.5], ["Te", "1g", 0.5, 0, 0.5]], "relaxed_in": "r²SCAN+rVV10", "starting_structure": "a calculated one from the Alexandria database"}, "values": {"sites": {"Sn1": {"isomer_shift_mm_per_s": 2.95, "quadrupole_splitting_mm_per_s": 0.26, "Vzz_1e21_V_per_m2": -2.99, "asymmetry": 0.55, "Vzz_axis": "towards a neighbouring Sb"}, "Sn2": {"isomer_shift_mm_per_s": 2.88, "quadrupole_splitting_mm_per_s": -0.36, "Vzz_1e21_V_per_m2": 4.24, "asymmetry": 0.25, "Vzz_axis": "towards a neighbouring Te"}}, "mean_isomer_shift_mm_per_s": 2.91}, "ground_state": {"method": "r²SCAN+rVV10", "program": "dft", "energy_above_hull_meV_per_atom": 45, "magnetic_order": "none"}, "notes_on_the_results": {"notes": ["At Sn1, a coarser mesh of k-points changes the quadrupole splitting by 0.02 mm/s.", "At Sn2, a coarser mesh of k-points changes the quadrupole splitting by 0.02 mm/s.", "By Löwdin's projections, Sn1's valence shell holds 1.72 s and 2.10 p electrons, of which the p orbital along the axis of Vzz holds 0.72 electrons, and the two across it 0.69 each on average; Sn2's valence shell holds 1.70 s and 2.16 p electrons, of which the p orbital along the axis of Vzz holds 0.70 electrons, and the two across it 0.73 each on average. These counts move charge from anions to cations, so they compare only between sites with like neighbours, and to about 0.03 electron. In our tests an imbalance of under 0.2 electron followed the gradient poorly. In a few test crystals an s electron was worth about +3.6 mm/s of shift, and a p electron −0.4."]}, "run_times": {"this_property": ["r²SCAN+rVV10 single point with electric field gradients, 2 runs (8 atoms): 23 s (864 k-points) and 34 s (1,760 k-points) on 16 vCPUs (AMD EPYC).", "r²SCAN+rVV10 single point (8 atoms, 384 k-points): 19 s on 16 vCPUs (AMD EPYC).", "Together these used 20 vCPU-minutes."]}}